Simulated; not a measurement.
{"formula": "CdRhF5", "space_group": "C2/c", "property": "effective masses", "method": {"name": "r²SCAN without spin–orbit coupling or phonons, as the bare bands' conductivity masses, averaged over each edge's carriers at 300 K", "program": "The DFT code and BoltzTraP2 26.3.1"}, "notes": ["A carrier's mass is the harmonic mean over directions.", "The distance to the next band is the least at one k-point, among the states within 0.1 eV of the edge.", "Values are capped at 50 mₑ. A heavier mass is only rough, and the interpolation's noise can make it far too light.", "Coordinates of k are in the reciprocal axes of the conventional cell.", "The remaining notes are on the crystal's structure and ground state.", "In our tests on compounds of Rh, Ir, Pd, Pt or Au with oxygen or a halogen, the gap in r²SCAN was typically 30 to 50% narrower than HSE06's, which may itself be too wide."], "caution": "Some of these results are doubtful; see the notes after them.", "structure": {"cell": {"a": 8.904, "b": 6.528, "c": 7.538, "beta": 113.87}, "sites": [["Cd", "4e", 0, 0.4622, 0.25], ["Rh", "4a", 0, 0, 0], ["F", "4e", 0, 0.0958, 0.25], ["F", "8f", 0.0297, 0.299, 0.9793], ["F", "8f", 0.2365, 0.0543, 0.6305]], "relaxed_in": "r²SCAN", "starting_structure": "a calculated one from the Alexandria database"}, "values": {"electron_mass_mₑ": 1.7, "electron_masses_by_direction_mₑ": {"along c": 0.62, "normal to the bc plane": 11, "along b": 32}, "electron_density_of_states_mass_mₑ": 3.8, "effective_density_of_conduction_states_at_300_K_per_cm3": 1.8e+20, "conduction_bottom_at": "zone-boundary point k = (1, 0, 0)", "distance_to_the_next_conduction_band_eV": 0.44, "hole_mass_mₑ": 5.3, "hole_masses_by_direction_mₑ": {"along c": 1.9, "normal to the bc plane": 24, "along b": "over 50"}, "hole_density_of_states_mass_mₑ": 13, "effective_density_of_valence_states_at_300_K_per_cm3": 1.1e+21, "valence_top_at": "zone-boundary point k = (1, 0, 0)", "distance_to_the_next_valence_band_eV": 0.07}, "ground_state": {"method": "r²SCAN", "program": "dft", "energy_above_hull_meV_per_atom": 51, "magnetic_order": "none"}, "notes_on_the_results": {"notes": ["Holes, whose edge lies at the zone-boundary point k = (1, 0, 0): 1.93 mₑ along c, 24.5 normal to the bc plane and 78 along b, with a harmonic mean of 5.26. Their density-of-states mass, with all bands and valleys, is 12.5 mₑ. At the edge's own wavevector, the next band lies 0.17 eV lower. Among the states within 0.1 eV of the edge, that vertical distance falls to about 0.07 eV.", "The gap of these bands, 1.31 eV, is well under HSE06's with spin–orbit coupling, 3.15, but HSE06 can overstate the gaps of such compounds, so either may be the nearer."], "on_the_method": {"known_error": "We have no test on bands as narrow as its holes', whose masses depend strongly on the functional, and whose real carriers often hop as small polarons."}}, "run_times": {"this_property": ["r²SCAN single point with band energies, 5 runs (14 atoms, 48 k-points): from 10 s (bands at 82 k-points) to 31 s (bands at 320 k-points) on 16 vCPUs, summing to 95 s.", "BoltzTraP2, band interpolation and Boltzmann transport (14 atoms, 5 bands, 598 irreducible k-points): 6 s on 4 vCPUs (AMD EPYC).", "Together these used 26 vCPU-minutes."]}}